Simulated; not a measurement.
{"formula": "Ag2TcF6", "space_group": "P4_2/mnm", "property": "magnetocrystalline anisotropy and orbital moments", "method": {"name": "r²SCAN with spin–orbit coupling, in the projected form, by second variation, without the spins' canting", "program": "dft", "known_error": "On insulators with first-row d³ or high-spin d⁵ ions in our tests, it missed the measured anisotropy by up to 0.35 meV per magnetic atom. On eight of those in the DFT code, second variation missed by up to 0.13 meV, which was half of that crystal's measured value, and gave the wrong sign for one with a tiny anisotropy. r²SCAN has no unique form for spins that can tilt. On 60 random magnets with small cells, in the DFT code but with older PAW data and coarser k-meshes, the spin–orbit part in its multicollinear form, which we trust less, differed from the projected form's by a median of 21%, and had the other sign for 6."}, "notes": ["These values belong to the calculated collinear order, which may well not be the real one, and another order would have others.", "With 4d and 5d ions we have set three insulators against measurements, whose sizes are uncertain by a factor of two or three. For SrRu₂O₆ and NaOsO₃ r²SCAN gave the measured easy axis, but a smaller size, by up to about five times, or fifteen with canting left out. For (NH₄)₂ReF₆, with rubidium standing in for its ammonium, it gave about twice the size that a powder's susceptibility suggests, and the other sign.", "The anisotropy is for 0 K, and includes the dipolar energy. We haven't tested the orbital moments against measurements.", "An element's sites are numbered as they come in the structure.", "The remaining notes are on the crystal's structure and ground state.", "r²SCAN can choose the wrong magnetic order, or give one to a crystal that really has none."], "caution": "The crystal's structure or ground state is in some doubt; see the notes after the results.", "values": {"anisotropy_constant_MJ_per_m3": -0.5, "anisotropy_energy_meV_per_magnetic_atom": -0.45, "easy_plane_at_right_angles_to": "c", "direction_is_clear_of_the_known_error": true, "field_that_turns_it_out_of_the_plane_T": 5.2, "spin_magnetisation_T": 0.24, "orbital_moments_μB": {"spins along c": {"Tc": -0.051, "F1": 0.004, "F2": 0.002}, "spins along a": {"Tc": -0.055, "F1": 0.002, "F2": 0.003}}}, "structure": {"cell": {"a": 5.224, "c": 10.52}, "sites": [["Ag", "4e", 0, 0, 0.3385], ["Tc", "2a", 0, 0, 0], ["F", "4f", 0.263, 0.263, 0], ["F", "8j", 0.3209, 0.3209, 0.3639]], "relaxed_in": "r²SCAN", "starting_structure": "a calculated one from the Open Quantum Materials Database"}, "ground_state": {"method": "r²SCAN", "program": "dft", "energy_above_hull_meV_per_atom": 0, "magnetic_order": "ferromagnetic", "kind_of_order_is_decided_in_this_method": false}, "notes_on_the_results": {"notes": ["Spin–orbit coupling is added to the collinear state by second variation. In r²SCAN the spin moments within atomic spheres are Tc 1.74, F1 0.07, F2 0.06 μB. Without spin–orbit coupling, and on a rough k-mesh, the gap is about 2.3 eV.", "The spins lie in the plane at right angles to c. Along c they cost 0.45 meV per magnetic atom more, so K = −0.50 MJ/m³.", "In meV per magnetic atom, the energy along a less that along c is made of −0.45 from spin–orbit coupling in second variation and +0.00 from the dipolar fields between the atoms (without a sample's shape). Half the change in each element's spin–orbit energy is Ag +0.04, Tc −0.49, F +0.00. That splits what two elements cause together equally between them, and would add up to the first part if second order were exact.", "Orbital moments are means over a site's atoms, projected on orthogonalised (Löwdin) atomic orbitals, in second variation, and positive where parallel to the atom's spin.", "As a magnet it has no easy axis, and so no magnetic hardness.", "The dipolar part is summed over the spin density of the run without spin–orbit coupling. It leaves out each atom's field on itself, taking an atom to be all the points that lie nearest to it. With touching spheres as the atoms, it would be −0.01 meV per magnetic atom, in place of +0.00.", "In its projected form, r²SCAN sees the spin density only along the direction that is being tested, so a tilt of the spins away from that direction has no exchange field. Symmetry lets the spins cant when they lie along some of these directions. The projected form leaves out the energy of that canting, which can exceed the whole anisotropy, and reverse its sign. Second variation in the multicollinear form, which includes canting but can also give an ion a false anisotropy, above all one of spin ½, would make the whole energy along a less that along c −0.45 meV per magnetic atom, in place of −0.45.", "The finest k-mesh has 600 points, with a smearing of 0.05 eV. The directions are compared by their free energies at that smearing. The PAW data and the cutoff, of 627 eV, are the defaults of the DFT code.", "The remaining notes are on the crystal's structure and ground state.", "The magnetic order is undecided, since the lowest states are too close to rank with confidence.", "The gap depends on the order: in r²SCAN and on the same k-points, another state, with opposed spins and no net moment, has a gap that is 0.14 eV wider.", "Without a U, the gap in r²SCAN of a compound with moments on an open d shell can be several times too narrow."]}, "run_times": {"this_property": ["r²SCAN single point (18 atoms, 75 k-points, spin-polarised): 44 s on 4 vCPUs (Intel Xeon).", "NumPy and SciPy, dipolar sum over the spin density: 28 s on 4 vCPUs (Intel Xeon).", "r²SCAN single point with force-theorem magnetic anisotropy, continued from the converged state, 2 runs (18 atoms, 75 k-points, 600-point k-mesh for the non-self-consistent bands, spin-polarised): 6.7 to 7.4 min each on 4 vCPUs (Intel Xeon).", "Together these used 61 vCPU-minutes."]}}